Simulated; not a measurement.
{"formula": "PtBi3", "space_group": "Im-3", "property": "electric field gradients and quadrupole couplings", "method": {"name": "r²SCAN+rVV10", "program": "dft", "known_error": "These runs use's own PAW data, which differ from the ground state's."}, "notes": ["Spin–orbit coupling is left out, which can move the gradients at and beside Pt and Bi. In our tests it moved some heavy elements' by next to nothing, and Bi's in Bi₂Se₃ by over half.", "We haven't compared a gradient at Pt with measurement, so the known error doesn't cover it."], "caution": "Some of these results are doubtful; see the notes after them.", "structure": {"cell": {"a": 9.854}, "sites": [["Pt", "8c", 0.25, 0.25, 0.25], ["Bi", "24g", 0, 0.1567, 0.3381]], "relaxed_in": "r²SCAN+rVV10", "starting_structure": "a calculated one, made by putting other elements into a structure from the Materials Project or the Crystallography Open Database and relaxing it with the learned potential PET-OMat"}, "values": {"sites": {"Pt": {"Vzz_1e21_V_per_m2": -0.41, "asymmetry": 0.0}, "Bi": {"Vzz_1e21_V_per_m2": -13.7, "asymmetry": 0.79, "Vzz_axis": "along ⟨100⟩", "isotope": "209Bi", "quadrupole_coupling_size_MHz": 140, "highest_NQR_line_MHz": 22.2}}}, "ground_state": {"method": "r²SCAN+rVV10", "program": "dft", "energy_above_hull_meV_per_atom": 56, "magnetic_order": "none"}, "notes_on_the_results": {"notes": ["The gradients are for atoms at rest. Vzz is the tensor's principal value of largest size. A coupling is the size of eQVzz/h, for the isotope's tabulated quadrupole moment Q (Stone, IAEA, INDC(NDS)-0833, 2021, and for Bi arXiv:2503.19488).", "By Löwdin's projections in the DFT code, Bi's p orbital along the axis of Vzz holds 1.09 electrons, and the two across it 1.02 each on average. These counts move charge from anions to cations, so they compare only between sites with like neighbours, and to about 0.03 electron. In our tests an imbalance of under 0.2 electron followed the gradient poorly.", "The gradient at Pt is what is left of large parts that cancel.", "At Pt, a coarser mesh of k-points may change the gradient by up to a quarter, or by 0.04 × 10²¹ V/m² where it is small."]}, "run_times": {"this_property": ["r²SCAN+rVV10 single point with electric field gradients (16 atoms, 8×8×8 k-mesh): 1.9 min on 4 vCPUs (Intel Xeon).", "r²SCAN+rVV10 single point with electric field gradients on a coarser k-mesh as a check (16 atoms, 6×6×6 k-mesh): 70 s on 4 vCPUs (Intel Xeon).", "r²SCAN+rVV10 single point (16 atoms, 6×6×6 k-mesh): 15 s on 16 vCPUs (AMD EPYC).", "Together these used 16 vCPU-minutes."]}}